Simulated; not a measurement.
{"formula": "Na4Cd3(CO3)4(OH)2", "space_group": "P2_1/c", "property": "effective masses", "method": {"name": "r²SCAN+rVV10 without spin–orbit coupling or phonons, as the bare bands' conductivity masses, averaged over each edge's carriers at 300 K", "program": "The DFT code and BoltzTraP2 26.3.1", "known_error": "We have no test on bands as narrow as its holes', whose masses depend strongly on the functional, and whose real carriers often hop as small polarons, while in our tests the electrons' masses of 12 semiconductors were 8% off HSE06's."}, "notes": ["A carrier's mass is the harmonic mean over directions.", "The distance to the next band is the least at one k-point, among the states within 0.1 eV of the edge.", "A density-of-states mass gives the effective density of states at 300 K, and can lie under the conductivity mass where a band isn't parabolic.", "Coordinates of k are in the reciprocal axes of the conventional cell.", "The remaining notes are on the crystal's structure and ground state.", "The gap in r²SCAN+rVV10 is typically 20 to 30% too narrow, by our tests."], "structure": {"cell": {"a": 9.293, "b": 3.39, "c": 19.041, "beta": 99.18}, "sites": [["Na", "4e", 0.3544, 0.2479, 0.9503], ["Na", "4e", 0.4606, 0.0519, 0.1729], ["Cd", "2a", 0, 0, 0], ["Cd", "4e", 0.0837, 0.0551, 0.6806], ["H", "4e", 0.1187, 0.5278, 0.38], ["C", "4e", 0.2689, 0.5815, 0.8045], ["C", "4e", 0.2881, 0.6102, 0.0672], ["O", "4e", 0.0199, 0.0482, 0.8871], ["O", "4e", 0.1365, 0.5597, 0.7662], ["O", "4e", 0.1776, 0.5054, 0.0197], ["O", "4e", 0.2838, 0.7501, 0.8655], ["O", "4e", 0.2884, 0.5478, 0.1338], ["O", "4e", 0.3755, 0.0627, 0.2797], ["O", "4e", 0.3977, 0.7255, 0.5464]], "relaxed_in": "r²SCAN+rVV10", "starting_structure": "a calculated one from the Materials Project"}, "values": {"electron_mass_mₑ": 0.67, "electron_masses_by_direction_mₑ": {"at 3° from the normal to the ab plane": 0.54, "along b": 0.64, "at 3° from a": 0.94}, "electron_density_of_states_mass_mₑ": 0.67, "effective_density_of_conduction_states_at_300_K_per_cm3": 1.4e+19, "conduction_bottom_at": "Γ", "distance_to_the_next_conduction_band_eV": 0.27, "hole_mass_mₑ": 3.9, "hole_masses_by_direction_mₑ": {"along a": 2.6, "normal to the ab plane": 4.8, "along b": 5.7}, "hole_density_of_states_mass_mₑ": 3.4, "effective_density_of_valence_states_at_300_K_per_cm3": 1.6e+20, "valence_top_at": "zone-boundary point k = (0.5, 0, 0)", "distance_to_the_next_valence_band_eV": 0.0}, "ground_state": {"method": "r²SCAN+rVV10", "program": "dft", "energy_above_hull_meV_per_atom": 0, "magnetic_order": "none"}, "run_times": {"this_property": ["r²SCAN+rVV10 single point with band energies, 6 runs (54 atoms, 21 k-points): from 20 s (bands at 33 k-points) to 2.1 min (bands at 320 k-points) on 16 vCPUs, summing to 7.3 min.", "BoltzTraP2, band interpolation and Boltzmann transport (54 atoms, 10 bands, 432 irreducible k-points): 17 s on 4 vCPUs (AMD EPYC).", "Together these used 2.0 vCPU-hours."]}}